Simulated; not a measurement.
{"series": "HCOOH* + O* → HCOO* + OH* on Ru(0001)", "what_changes": "the layer that covers the face", "about": "These values are gathered from the members' own records, and the series may have further members that aren't given here. A pair of members is compared in the methods that have both. The methods disagree on it if two put it in opposite orders, each by more than any stated margin, and it's otherwise too close to tell if one is within that margin. Signs are counted likewise. A percentage is null where the mean size is within the margin. Agreement between methods doesn't show that they're right.", "quantities": [{"quantity": "the top above the reactants, in eV", "methods_and_checks": ["Plane-wave PAW DFT. rev-vdW-DF2 made the structures and vibrations, from starts that learned potentials proposed, and r²SCAN+rVV10, optB88-vdW and RPBE are single points on those structures. optB88-vdW is close kin to rev-vdW-DF2, so their agreement shows little. RPBE has no dispersion, so it binds large fragments too weakly, to the slab and to each other. A star marks what is adsorbed. Energies are electronic, with no zero-point energy unless they say so. PET-MAD ran with D3 dispersion. A covered cell keeps its whole layer, and no barrier to getting through that is counted. Against 15 barriers of small molecules on Ru, Rh, Ir and NiAl, derived from measurements (three are those of functionals that match molecular beams, one of them RPBE), the mean absolute error was 0.41 eV (46% of the mean size) in rev-vdW-DF2, 0.50 (55%) in r²SCAN+rVV10, 0.35 (39%) in optB88-vdW and 0.16 (18%) in RPBE. On average rev-vdW-DF2 put the 7 from the gas 0.56 eV (77%) too low, the 5 splittings on the surface 0.29 eV (31%) too low and the 3 recombinations 0.28 eV (22%) too high. In rev-vdW-DF2, 29 differences between them of over 0.2 eV (0.87 on average) were 58% off, and 86% had the right sign. So rev-vdW-DF2 missed our pass mark (0.2 eV and 25%, with differences under 50% off and 85% right in sign). RPBE met it. Trends between faces are barely tested. No measured case had a halogen, a precursor or a large ligand, or was on Mo or a silicide. That check is of clean faces. Among spectators only two values were checked, water's binding among O on Ru and CO's barrier to burning among O on Rh (with 0.44 of a layer, against the measured 0.5), and the mean absolute error was 0.18 eV (20% of the mean size) in rev-vdW-DF2, 0.33 (37%) in r²SCAN+rVV10, 0.18 (21%) in optB88-vdW and 0.27 (30%) in RPBE. These are too few for a pass."], "members": [{"member": "none", "r²SCAN+rVV10": 0.54, "optB88-vdW": 0.44, "RPBE": 0.45}, {"member": "O*, 6 in the cell, or 5.9 a nm²", "rev-vdW-DF2": 0.31, "r²SCAN+rVV10": 0.32, "optB88-vdW": 0.3, "RPBE": 0.39}, {"member": "O*, 12 in the cell, or 11.8 a nm²", "rev-vdW-DF2": 0.65, "r²SCAN+rVV10": 0.64, "optB88-vdW": 0.64, "RPBE": 0.83}]}]}